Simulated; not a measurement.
{"formula": "CsKBe2Cl6", "space_group": "C2/c", "property": "effective masses", "method": {"name": "r²SCAN+rVV10 without spin–orbit coupling or phonons, as the bare bands' conductivity masses, averaged over each edge's carriers at 300 K", "program": "The DFT code and BoltzTraP2 26.3.1", "known_error": "We have no test on bands as narrow as its holes', whose masses depend strongly on the functional, and whose real carriers often hop as small polarons, while in our tests the electrons' masses of 12 semiconductors were 8% off HSE06's."}, "notes": ["A carrier's mass is the harmonic mean over directions.", "The distance to the next band is the least at one k-point, among the states within 0.1 eV of the edge.", "Coordinates of k are in the reciprocal axes of the conventional cell.", "The remaining notes are on the crystal's structure and ground state.", "The gap of a halide in r²SCAN+rVV10 is typically 25 to 35% too narrow, by our tests."], "structure": {"cell": {"a": 11.078, "b": 13.041, "c": 9.031, "beta": 110.19}, "sites": [["Cs", "4e", 0, 0.1502, 0.25], ["K", "4e", 0, 0.589, 0.25], ["Be", "8f", 0.248, 0.3842, 0.2932], ["Cl", "8f", 0.0894, 0.3877, 0.1172], ["Cl", "8f", 0.1627, 0.2434, 0.6479], ["Cl", "8f", 0.1939, 0.0054, 0.0819]], "relaxed_in": "r²SCAN+rVV10", "starting_structure": "a calculated one from the Alexandria database"}, "values": {"electron_mass_mₑ": 0.52, "electron_masses_by_direction_mₑ": {"at 18° from [10−1]": 0.47, "along b": 0.53, "at 6° from [101]": 0.56}, "electron_density_of_states_mass_mₑ": 0.51, "effective_density_of_conduction_states_at_300_K_per_cm3": 9e+18, "conduction_bottom_at": "Γ", "distance_to_the_next_conduction_band_eV": 0.34, "hole_mass_mₑ": 3.3, "hole_masses_by_direction_mₑ": {"at 2° from [101]": 2.1, "along b": 2.6, "at 14° from [10−1]": 23}, "hole_density_of_states_mass_mₑ": 4.4, "effective_density_of_valence_states_at_300_K_per_cm3": 2.3e+20, "valence_top_at": "zone-boundary point k = (0, 1, 0)", "distance_to_the_next_valence_band_eV": 0.07}, "ground_state": {"method": "r²SCAN+rVV10", "program": "dft", "energy_above_hull_meV_per_atom": 66, "magnetic_order": "none"}, "run_times": {"this_property": ["r²SCAN+rVV10 single point with band energies, 5 runs (20 atoms, 18 k-points): from 18 s (bands at 33 k-points) to 33 s (bands at 234 k-points) on 16 vCPUs (Intel Xeon), summing to 2.4 min.", "BoltzTraP2, band interpolation and Boltzmann transport (20 atoms, 9 bands, 484 irreducible k-points): 4 s on 4 vCPUs (AMD EPYC).", "Together these used 38 vCPU-minutes."]}}